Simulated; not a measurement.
{"formula": "HfRuIrIn", "space_group": "F-43m", "property": "electron–phonon coupling and superconductivity", "method": {"name": "Harmonic phonons and their coupling to the electrons by linear response in PBEsol, with spin–orbit coupling, and then the isotropic Eliashberg equations, with an assumed μ* of 0.13, the conventional value (arXiv:cond-mat/9604124), which we take at the phonons' root mean square energy", "program": "dft", "known_error": "In our tests on 11 heavy superconductors it gave 0.4 to 3.4 times the measured transition temperatures, and typically 0.8 times."}, "notes": ["The mesh of phonons stands for a supercell 14 Å wide. The electrons' smearing of 0.4 eV, with which the phonons were calculated, can hide a weak charge-density wave. For the sums over the Fermi surface, the phonons and their coupling were interpolated onto a much denser mesh.", "A transition temperature of zero means that none was found down to 0.1 K.", "It's in PBEsol since we don't run r²SCAN's linear response with spin–orbit coupling."], "caution": "Some of these results are doubtful; see the notes after them.", "values": {"electron_phonon_coupling_lambda": 0.04, "lambda_by_the_element_that_moves": {"Hf": 0.01, "Ru": 0.01, "Ir": 0.01, "In": 0.01}, "three_lowest_branches_share_of_lambda_percent": 38, "most_strongly_coupled_share_of_the_zone_that_gives_half_of_lambda_percent": 12, "superconducting_temperature_K": 0.0, "superconducting_temperature_at_other_mu_star_K": {"0.10": 0, "0.16": 0}, "superconducting_temperature_anisotropic_K": 0.0, "sommerfeld_coefficient_with_phonon_enhancement_mJ_per_K2_per_mol_of_formula_units": 1.1, "states_of_both_spins_at_fermi_level_per_eV_per_atom": 0.11, "plasma_energy_eV": 1.7, "root_mean_square_fermi_speed_1e6_m_per_s": 0.41, "coupling_weighted_logarithmic_mean_phonon_energy_meV": 15, "coupling_weighted_root_mean_square_phonon_energy_meV": 19, "lambda_times_mean_square_phonon_energy_meV2": 13, "phonon_energy_below_which_half_of_lambda_lies_meV": 18, "highest_phonon_energy_meV": 28}, "structure": {"cell": {"a": 6.433}, "sites": [["Hf", "4a", 0, 0, 0], ["Ru", "4c", 0.25, 0.25, 0.25], ["Ir", "4d", 0.75, 0.75, 0.75], ["In", "4b", 0.5, 0.5, 0.5]], "relaxed_in": "r²SCAN", "starting_structure": "a calculated one from the Open Quantum Materials Database"}, "ground_state": {"method": "r²SCAN", "program": "dft", "energy_above_hull_meV_per_atom": 0, "magnetic_order": "none"}, "notes_on_the_results": {"notes": ["The values aren't for the structure given, but for the one to which it relaxes again in PBEsol without spin–orbit coupling, where its volume is 1.5% smaller.", "With an eighth of the points on the mesh for the Fermi surface, λ comes out 15% lower. That is usually mostly the coarser mesh's own error, and no error bar. The full mesh's density of states is within 3% of the converged one. The phonons' own mesh wasn't refined. The phonons were calculated directly at none of the wavevectors that would double the primitive cell, so an instability there could be missed."]}, "run_times": {"this_property": ["PBEsol single point (4 atoms, 5×5×5 k-mesh): 5 s on 4 vCPUs (Intel Xeon).", "PBEsol relaxation, 2 runs (4 atoms, 4 steps): 9 s (8×8×8 k-mesh) and 28 s (15×15×15 k-mesh) on 4 vCPUs (Intel Xeon).", "PBEsol+SOC DFPT electron–phonon coupling with its ground state, Boltzmann resistivity and Eliashberg equations (4 atoms, 9×9×9 k-mesh, 3×3×3 q-mesh, 22×22×22 fine k- and q-mesh): 36 min on 60 vCPUs (Intel Xeon).", "Together these used 36 vCPU-hours."]}}